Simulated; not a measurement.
{"formula": "Sr2YGaCr2O7", "space_group": "Ima2", "property": "relaxed structure and formation energy", "method": {"name": "r²SCAN+U (U = 1 eV on Cr)", "program": "dft", "known_error": "On oxides and halides with a U in our tests, it missed measured formation enthalpies by 0.03 eV per atom and volumes by 1% on average. Its competing phases and elements may have used any of our builds. Put on one zero, their energies agreed within 0.13 meV per atom in nine of ten, but about one magnetic run in fifty ended in another state."}, "notes": ["A learned potential took the relaxation's first steps, and DFT finished it. No distortion of lower symmetry was looked for, except any that an order of spins or orbitals brings, so the crystal may be unstable against one.", "The hull is built from a list of measured and predicted phases of these elements, in the same method. Most of those were relaxed by a learned potential and then loosely by DFT, which in a few left the potential's cell as it was.", "The energies of the metals with a U, and of O₂, F₂ and Cl₂, each have a shift that is fitted to measured formation enthalpies.", "A label such as O1 counts that element's sites, in the structure's order.", "In our tests on oxides, the gap in r²SCAN with a U missed measured ones by 0.5 eV on average, and was about as often too wide as too narrow.", "r²SCAN+U can choose the wrong magnetic order, or give one to a crystal that really has none."], "values": {"formation_energy_eV_per_atom": -2.763, "energy_above_hull_meV_per_atom": 58, "band_gap_eV": 1.99, "gap_is_direct": false, "least_direct_gap_eV": 2.01, "density_g_per_cm3": 5.28, "volume_Å3_per_atom": 13.29, "magnetic_order": "antiferromagnetic", "kind_of_order_is_decided_in_this_method": true, "net_moment_μB_per_formula_unit": 0.0, "dimensions_of_bonding": 3, "is_polar": true, "nearest_neighbours_Å": {"Ga–O": 1.83, "Cr–O": 1.96, "Y–O": 2.3, "Sr–O": 2.46}, "neighbours": {"Sr": "9 O at 2.46 to 3.22 Å [1 more O at 3.71 Å]", "Y": "8 O at 2.30 to 2.65 Å [YO₈ cube]", "Ga": "4 O (2 at 1.83, 1 at 1.89 and 1 at 1.90 Å) [GaO₄ tetrahedron, angles 104 to 133°]", "Cr": "5 O (2 at 1.96, 2 at 1.97 and 1 at 2.43 Å) [CrO₅ square pyramid]", "O1": "2 Ga at 1.89 and 1.90 Å (128° apart) and 2 Sr at 2.46 Å", "O2": "2 Cr at 1.97 Å (168° apart), 2 Y at 2.30 and 2.58 Å and 2 Sr at 2.63 and 2.84 Å", "O3": "2 Cr at 1.96 Å (168° apart), 2 Y at 2.32 and 2.65 Å and 2 Sr at 2.64 and 2.97 Å", "O4": "1 Ga at 1.83 Å, 1 Cr at 2.43 Å and 4 Sr (2 at 2.48 to 2.63 and 2 at 2.95 to 3.22 Å)"}, "shortest_distances_of_other_pairs_Å": {"Cr–Cr": 3.1, "Y–Cr": 3.13, "Sr–Cr": 3.29, "Sr–Ga": 3.35, "Ga–Ga": 3.4, "Sr–Y": 3.44, "Sr–Sr": 3.76, "Y–Y": 3.91}, "lowest_mixture_of_other_formulas": [{"formula": "SrCr2O4", "space_group": "Pmmn", "share_of_atoms": 0.49, "formation_energy_eV_per_atom": -2.66, "structure_is_from": "the Materials Project"}, {"formula": "Sr6Y2Ga4O15", "space_group": "C2", "share_of_atoms": 0.223, "formation_energy_eV_per_atom": -2.98, "structure_is_by_analogy": true}, {"formula": "SrY2O4", "space_group": "Pnma", "share_of_atoms": 0.164, "formation_energy_eV_per_atom": -3.711, "structure_is_from": "the Materials Project"}, {"formula": "YCrO3", "space_group": "Pnma", "share_of_atoms": 0.069, "formation_energy_eV_per_atom": -3.226, "structure_is_from": "the Materials Project"}, {"formula": "SrGa4", "space_group": "I4/mmm", "share_of_atoms": 0.055, "formation_energy_eV_per_atom": -0.479, "structure_is_from": "the Materials Project"}], "energy_above_that_mixture_meV_per_atom": 58}, "structure": {"cell": {"a": 22.565, "b": 5.592, "c": 5.477}, "sites": [["Sr", "8c", 0.1524, 0.0198, 0], ["Y", "4a", 0, 0, 0.0059], ["Ga", "4b", 0.25, 0.5703, 0.9692], ["Cr", "8c", 0.0686, 0.5009, 0.0086], ["O", "4b", 0.25, 0.6297, 0.6281], ["O", "8c", 0.0646, 0.2265, 0.2348], ["O", "8c", 0.0675, 0.7252, 0.2843], ["O", "8c", 0.1757, 0.0473, 0.5298]], "relaxed_in": "r²SCAN+U (U = 1 eV on Cr)", "before_relaxation": {"source": "a calculated one from the Materials Project", "space_group": "Ima2", "cell": {"a": 23.053, "b": 5.742, "c": 5.61}, "sites": [["Sr", "8c", 0.1542, 0.0264, 0], ["Y", "4a", 0, 0, 0.0112], ["Ga", "4b", 0.25, 0.572, 0.9803], ["Cr", "8c", 0.0751, 0.502, 0.0141], ["O", "4b", 0.25, 0.6332, 0.6422], ["O", "8c", 0.0641, 0.2111, 0.2259], ["O", "8c", 0.0671, 0.7063, 0.3093], ["O", "8c", 0.178, 0.0538, 0.5446]]}}, "notes_on_the_results": {"notes": ["Through its 9 O, Sr shares faces with 4 Sr, 1 Y and 4 Cr, edges with 2 Ga, and corners with 5 Sr, 4 Y and 2 Ga. Through its 8 O, Y shares faces with 2 Sr, edges with 4 Y and 8 Cr, and corners with 8 Sr. Through its 4 O, Ga shares edges with 4 Sr, and corners with 4 Sr, 2 Ga (Ga–O–Ga 128°) and 2 Cr. Through its 5 O, Cr shares faces with 4 Sr, edges with 4 Y, and corners with 1 Ga and 4 Cr (Cr–O–Cr 168°).", "The formation energy is relative to fcc Sr (ferromagnetic in r²SCAN, unlike the real metal; the moments lower that metal by about 8 meV per Sr atom), hcp Y (ferromagnetic in r²SCAN, unlike the real metal; the moments lower that metal by about 40 meV per Y atom), α-Ga, Cr's fitted energy and O₂'s fitted energy.", "No other structure of this formula was found to lie lower.", "Occupations of the d shells' natural orbitals, out of 1 for each spin, with U = 1 eV on Cr: Cr, majority 0.98 × 3, 0.78, 0.28 and minority 0.21, 0.13, 0.10, 0.08 × 2.", "The band gap is indirect, from a point near k = (1, 0, 0.25) to the zone-boundary point k = (1, 0, 0). At their nearest, the two edges' k-points lie 0.29 Å⁻¹ apart. The least direct gap lies at the zone-boundary point k = (1, 0, 0). Here k is in the reciprocal axes of the conventional cell."]}, "run_times": {"relaxation_and_ground_state": ["The learned potential PET-OMat, first guess at the structure, which DFT may not use (26 atoms): 7 s on 4 vCPUs (Intel Xeon).", "r²SCAN+U single point, 3 runs (26 atoms): from 33 s (64 k-points, light settings) to 37 s (25 k-points, spin-polarised) on 4 vCPUs (AMD EPYC), summing to 1.8 min.", "r²SCAN+U single point, 29 runs (spin-polarised): from 21 s (26 atoms, 64 k-points, light settings) to 1.8 min (52 atoms, 64 k-points) on 16 vCPUs (AMD EPYC), summing to 21 min.", "r²SCAN+U search for the lowest filling of the orbitals (26 atoms, 9 k-points, spin-polarised, light settings): 53 s on 4 vCPUs (AMD EPYC).", "r²SCAN+U relaxation, 4 runs (spin-polarised): from 43 s (26 atoms, 48 k-points, 7 steps) to 2.0 min (52 atoms, 15 k-points, 8 steps) on 16 vCPUs (AMD EPYC), summing to 5.0 min.", "r²SCAN+U single point with band energies, 2 runs (26 atoms, 128 k-points, spin-polarised): 58 s (bands at 27 k-points) and 71 s (bands at 81 k-points) on 16 vCPUs (AMD EPYC).", "Together these used 7.7 vCPU-hours."]}}